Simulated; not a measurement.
{"formula": "Ba2(CN2)F2", "space_group": "P-3m1", "property": "spin–orbit splittings at the band edges", "method": {"name": "r²SCAN with spin–orbit coupling", "program": "dft", "known_error": "In our tests on 11 semiconductors with no atom heavier than tellurium, r²SCAN's split-off energies were typically 5% under the measured ones (in Carrier and Wei, arXiv:cond-mat/0403409), while its gaps are usually too narrow, and its spin splittings have had only one test against measurement (Sakano et al., arXiv:1205.3005)."}, "notes": ["The bands, and so the gap, were made self-consistent with spin–orbit coupling, with no atom moved.", "The crystal has an inversion, which with time reversal keeps every level twofold, so no band's spins are split.", "The remaining notes are on the crystal's structure and ground state.", "The gap in r²SCAN is typically 20 to 30% too narrow, by our tests."], "structure": {"cell": {"a": 4.349, "c": 8.614}, "sites": [["Ba", "2d", "1/3", "2/3", 0.2908], ["C", "1a", 0, 0, 0], ["N", "2c", 0, 0, 0.143], ["F", "2d", "1/3", "2/3", 0.5984]], "relaxed_in": "r²SCAN", "starting_structure": "a calculated one, made by putting other elements into a structure from the Materials Project or the Crystallography Open Database and relaxing it with the learned potential PET-OMat"}, "values": {"r²SCAN_gap_without_the_coupling_eV": 3.83, "r²SCAN_gap_with_the_coupling_eV": 3.83, "valence_top_at": "L", "conduction_bottom_at": "Γ", "valence_spin_splitting_meV": 0, "valence_spin_splitting_coefficient_α_eV_Å": 0, "conduction_spin_splitting_meV": 0, "conduction_spin_splitting_coefficient_α_eV_Å": 0}, "ground_state": {"method": "r²SCAN", "program": "dft", "energy_above_hull_meV_per_atom": 6, "magnetic_order": "none"}, "notes_on_the_results": {"notes": ["Without the coupling, neither edge is a threefold level that lies clear of the other bands, so no split-off energy is given."]}, "run_times": {"this_property": ["r²SCAN+SOC single point with band energies (7 atoms, 81 k-points, with a search for the band edges over many further k-points): 6 s on 16 vCPUs (AMD EPYC)."]}}